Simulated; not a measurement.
{"material": "KTaO₃/SrHfO₃ on KTaO₃(001)", "family": "junctions of perovskite oxides", "design": {"substrate": "KTaO3", "face": "001", "first": "KTaO3", "second": "SrHfO3"}, "junction": "KTaO₃/SrHfO₃ on KTaO₃(001)", "structure": "perovskite", "substrate": "KTaO₃", "face": "(001)", "method": {"program": "dft", "version": "0.2.0 for most permittivities and relaxations of superlattices", "settings": "PAW at 520 eV. Each layer is relaxed in r²SCAN as a strained bulk crystal. Its band edges are those of a dielectric-dependent hybrid, which is PBE0 with its share of exact exchange set once to the inverse of the layer's electronic permittivity in r²SCAN. r²SCAN adds the shifts from a finer k-mesh and from spin–orbit coupling. The potentials at the atoms of an r²SCAN superlattice line up the two layers, whose middles are held while the interfaces relax, and the barriers are the mean of its two interfaces'."}, "check_against_measurements": {"summary": "The barrier for holes was compared with five measured junctions (Schafranek et al., 2011; Treske et al., 2015; Baniecki et al., 2017; Kim et al., 2019; Hoffmann et al., 2026), which are too few for a verdict. Two of the five are photoemission values that their authors think 0.3 and 0.4 eV too small, and two more junctions were left out since laboratories disagree. Its mean error was 0.58 eV in a value, more than the measured values' mean size of 0.34 eV, and 0.43 eV in a change between two junctions, which beats predicting no change (0.73 eV) only through one of the five. Two barriers calculated as 1.1 eV were measured as 0.16 and 0.30 eV, and one calculated as −0.54 eV as 0.15 eV. HSE06, which hadn't been chosen beforehand, did better on the same five, with 0.37 eV in a value and 0.16 eV in a change. The barrier for electrons did worse than predicting no change, with a mean error of 1.2 eV on six junctions, whose values were derived from valence offsets and gaps, or from tunnelling fits that their authors call underestimates (Kim et al., 2017 and 2019; Cho et al., 2021). Alloys and the gaps are unchecked.", "properties": {"barrier for holes": {"bar": "missed, with too few cases, an error in a change of 0.43 eV, against a bar of 0.35 and 0.73 for predicting no change, and an error in a value of 0.58 eV, against a bar of 0.17", "least_change_taken_as_resolved": "0.75 eV"}}, "failed": {"barrier for electrons": "an error in a change of 0.83 eV, against a bar of 0.13 and 0.27 for predicting no change"}}, "warnings": "An alloy is one small ordered cell, the interfaces are undoped, and the atoms don't vibrate. Whether a layer could be grown, or would relax its strain, separate or take another structure, is untested. Each bulk layer keeps a centre of inversion, so a ferroelectric is calculated unpolarised. The superlattice's free planes can polarise. In five junctions with a titanate, barring their moves in the plane changed the r²SCAN line-up by up to 0.05 eV. Relaxed in the DFT code's r²SCAN, eleven alloys' lattice constants lay from 0.1% below to 0.8% above the interpolated ones, so an alloy's strains can be out by that much. Two B cations in equal amounts are in rock-salt order, whose gap may be far from a random alloy's. The layers share an AO plane at one interface and a BO₂ plane at the other, and the barriers are the mean of the two. Those planes leave no charge even where the cations' valences differ, so any electron gas is left out.", "definitions": "The barrier for electrons is the second layer's conduction edge less the first's, and that for holes is the first's valence edge less the second's. Of the four methods, the last is the result, and the only one that the check against measurements speaks of. The substrate only sets the lattice in the plane. Strain is positive under tension, against a lattice that in an alloy is interpolated linearly between calculated ones.", "barriers_from_the_first_layer_into_the_second_eV": {"r²SCAN": {"electrons": 2.123, "holes": -0.064}, "HSE06": {"electrons": 2.188, "holes": -0.002}, "dielectric-dependent hybrid": {"electrons": 2.307, "holes": 0.228}, "that hybrid with spin–orbit coupling": {"electrons": 2.366, "holes": 0.172}}, "calculated_alignment": "straddling (type I)", "layers": [{"material": "KTaO₃", "is_an_ordered_model_of_an_alloy": false, "strains_along_the_cell_vectors_in_the_plane_percent": [0.0, 0.0], "principal_strains_in_the_plane_percent": [0.0, 0.0], "strain_along_the_growth_percent": -0.0, "mean_bonds_A": {"Ta–O": 1.995}, "mean_B_O_B_angles_degrees": {"in the plane": 180.0, "across the plane": 180.0}, "electronic_permittivity_r2scan": 4.91, "share_of_exact_exchange": 0.204, "orbitals_of_the_edges_r2scan": {"valence": {"O 2p": 1.0}, "conduction": {"Ta 5d": 1.0}}, "gap_eV": {"r²SCAN": 2.626, "HSE06": 3.579, "dielectric-dependent hybrid": 3.922, "that hybrid with spin–orbit coupling": 3.775}, "structure_before_relaxing_A": {"symbols": ["O", "O", "O", "O", "O", "O", "O", "O", "O", "O", "O", "O", "Ta", "Ta", "Ta", "Ta", "K", "K", "K", "K"], "cell": [[5.643, 0.0, 0.0], [0.0, 5.643, 0.0], [0.0, 0.0, 7.98]], "positions": [[1.269675, 1.551825, -0.19951], [4.091175, 1.269675, 0.19951], [1.551825, 4.373325, -0.19951], [4.373325, 4.091175, 0.19951], [0.282136, 0.0, 1.995], [2.539364, 2.8215, 1.995], [1.269675, 1.551825, 4.18951], [4.091175, 1.269675, 3.79049], [1.551825, 4.373325, 4.18951], [4.373325, 4.091175, 3.79049], [-0.282136, 0.0, 5.985], [3.103636, 2.8215, 5.985], [0.0, 0.0, 0.0], [2.8215, 2.8215, 0.0], [0.0, 0.0, 3.99], [2.8215, 2.8215, 3.99], [2.8215, 0.0, 1.995], [0.0, 2.8215, 1.995], [2.8215, 0.0, 5.985], [0.0, 2.8215, 5.985]]}, "structure_after_relaxing_A": {"symbols": ["O", "O", "O", "O", "O", "O", "O", "O", "O", "O", "O", "O", "Ta", "Ta", "Ta", "Ta", "K", "K", "K", "K"], "cell": [[5.643, 0.0, 0.0], [0.0, 5.643, 0.0], [0.0, 0.0, 7.979833]], "positions": [[1.410542, 1.410984, 7.979311], [4.232042, 1.410516, 0.000522], [1.410958, 4.232484, 7.979311], [4.232458, 4.232016, 0.000522], [0.000791, -5.2e-05, 1.994958], [2.820709, 2.821448, 1.994958], [1.410542, 1.410984, 3.990439], [4.232042, 1.410516, 3.989395], [1.410958, 4.232484, 3.990439], [4.232458, 4.232016, 3.989395], [5.642209, 5.2e-05, 5.984875], [2.822291, 2.821552, 5.984875], [0.0, -0.0, 0.0], [2.8215, 2.8215, 0.0], [0.0, -0.0, 3.989917], [2.8215, 2.8215, 3.989917], [2.821659, -0.000217, 1.994958], [-0.000159, 2.821283, 1.994958], [2.821341, 0.000217, 5.984875], [0.000159, 2.821717, 5.984875]]}}, {"material": "SrHfO₃", "is_an_ordered_model_of_an_alloy": false, "strains_along_the_cell_vectors_in_the_plane_percent": [-2.37, -2.37], "principal_strains_in_the_plane_percent": [-2.37, -2.37], "strain_along_the_growth_percent": 2.41, "mean_bonds_A": {"Hf–O": 2.066}, "mean_B_O_B_angles_degrees": {"in the plane": 152.9, "across the plane": 178.4}, "electronic_permittivity_r2scan": 4.11, "share_of_exact_exchange": 0.244, "orbitals_of_the_edges_r2scan": {"valence": {"O 2p": 0.98, "Hf 5p": 0.008, "Hf 4f": 0.01}, "conduction": {"O 2p": 0.034, "Hf 5d": 0.964}}, "gap_eV": {"r²SCAN": 4.685, "HSE06": 5.765, "dielectric-dependent hybrid": 6.457, "that hybrid with spin–orbit coupling": 6.313}, "structure_before_relaxing_A": {"symbols": ["O", "O", "O", "O", "O", "O", "O", "O", "O", "O", "O", "O", "Hf", "Hf", "Hf", "Hf", "Sr", "Sr", "Sr", "Sr"], "cell": [[5.643, 0.0, 0.0], [0.0, 5.643, 0.0], [0.0, 0.0, 8.292497]], "positions": [[1.269675, 1.551825, -0.207316], [4.091175, 1.269675, 0.207316], [1.551825, 4.373325, -0.207316], [4.373325, 4.091175, 0.207316], [0.282145, 0.0, 2.073124], [2.539355, 2.8215, 2.073124], [1.551825, 1.269675, 4.353565], [4.373325, 1.551825, 3.938932], [1.269675, 4.091175, 4.353565], [4.091175, 4.373325, 3.938932], [-0.282145, 0.0, 6.219373], [3.103645, 2.8215, 6.219373], [0.0, 0.0, 0.0], [2.8215, 2.8215, 0.0], [0.0, 0.0, 4.146248], [2.8215, 2.8215, 4.146248], [2.8215, 0.0, 2.073124], [0.0, 2.8215, 2.073124], [2.8215, 0.0, 6.219373], [0.0, 2.8215, 6.219373]]}, "structure_after_relaxing_A": {"symbols": ["O", "O", "O", "O", "O", "O", "O", "O", "O", "O", "O", "O", "Hf", "Hf", "Hf", "Hf", "Sr", "Sr", "Sr", "Sr"], "cell": [[5.643, 0.0, 0.0], [0.0, 5.643, 0.0], [0.0, -0.003519, 8.371174]], "positions": [[1.07065, 1.747306, 8.35334], [3.89215, 1.070674, 0.017834], [1.75085, 4.568806, 8.35334], [4.57235, 3.892174, 0.017834], [0.028675, -0.00088, 2.092793], [2.792825, 2.82062, 2.092793], [1.75085, 1.068915, 4.203421], [4.57235, 1.749066, 4.167753], [1.07065, 3.890415, 4.203421], [3.89215, 4.570566, 4.167753], [5.614325, -0.00264, 6.27838], [2.850175, 2.81886, 6.27838], [-0.0, -0.0, -0.0], [2.8215, 2.8215, 0.0], [0.0, -0.00176, 4.185587], [2.8215, 2.81974, 4.185587], [2.813785, -0.00088, 2.092793], [0.007715, 2.82062, 2.092793], [2.829215, -0.00264, 6.27838], [-0.007715, 2.81886, 6.27838]]}}], "superlattice": {"thicknesses_A": {"KTaO₃": 21.9, "SrHfO₃": 27.2}, "atoms_held": [1, 3, 6, 8, 11, 14, 17, 20, 23, 26, 29, 31, 34, 36, 39, 42, 45, 48, 51, 53, 56, 59, 63, 66, 70, 73, 76, 79, 82, 85, 89, 92, 95, 98, 102, 105, 108, 111, 115, 118], "structure_before_relaxing_A": {"symbols": ["O", "O", "O", "O", "O", "O", "O", "O", "O", "O", "O", "O", "O", "O", "O", "O", "O", "O", "O", "O", "O", "O", "O", "O", "O", "O", "O", "O", "O", "O", "O", "O", "O", "Ta", "Ta", "Ta", "Ta", "Ta", "Ta", "Ta", "Ta", "Ta", "Ta", "Ta", "K", "K", "K", "K", "K", "K", "K", "K", "K", "K", "K", "O", "O", "O", "O", "O", "O", "O", "O", "O", "O", "O", "O", "O", "O", "O", "O", "O", "O", "O", "O", "O", "O", "O", "O", "O", "O", "O", "O", "O", "O", "O", "O", "O", "O", "O", "O", "O", "O", "O", "Hf", "Hf", "Hf", "Hf", "Hf", "Hf", "Hf", "Hf", "Hf", "Hf", "Hf", "Hf", "Hf", "Sr", "Sr", "Sr", "Sr", "Sr", "Sr", "Sr", "Sr", "Sr", "Sr", "Sr", "Sr", "Sr"], "cell": [[5.643, 0.0, 0.0], [0.0, 5.643, 0.0], [0.0, -0.011437, 49.150856]], "positions": [[1.410542, 1.399547, 49.150334], [1.410542, 1.410984, 7.979311], [1.410542, 1.410984, 15.959144], [4.232042, 1.410516, 7.980355], [4.232042, 1.410516, 15.960188], [1.410958, 4.221047, 49.150334], [1.410958, 4.232484, 7.979311], [1.410958, 4.232484, 15.959144], [4.232458, 4.232016, 7.980355], [4.232458, 4.232016, 15.960188], [0.000791, -5.2e-05, 1.994958], [0.000791, -5.2e-05, 9.974791], [0.000791, -5.2e-05, 17.954624], [2.820709, 2.821448, 1.994958], [2.820709, 2.821448, 9.974791], [2.820709, 2.821448, 17.954624], [1.410542, 1.410984, 3.990439], [1.410542, 1.410984, 11.970272], [1.410542, 1.410984, 19.950105], [4.232042, 1.410516, 3.989395], [4.232042, 1.410516, 11.969228], [4.232042, 1.410516, 19.949061], [1.410958, 4.232484, 3.990439], [1.410958, 4.232484, 11.970272], [1.410958, 4.232484, 19.950105], [4.232458, 4.232016, 3.989395], [4.232458, 4.232016, 11.969228], [4.232458, 4.232016, 19.949061], [5.642209, 5.2e-05, 5.984875], [5.642209, 5.2e-05, 13.964708], [2.822291, 2.821552, 5.984875], [2.822291, 2.821552, 13.964708], [2.822291, 2.821552, 21.944541], [-0.0, -0.0, -0.0], [-0.0, -0.0, 7.979833], [-0.0, -0.0, 15.959666], [2.8215, 2.8215, 7.979833], [2.8215, 2.8215, 15.959666], [-0.0, -0.0, 3.989917], [-0.0, -0.0, 11.96975], [-0.0, -0.0, 19.949583], [2.8215, 2.8215, 3.989917], [2.8215, 2.8215, 11.96975], [2.8215, 2.8215, 19.949583], [2.821659, -0.000217, 1.994958], [2.821659, -0.000217, 9.974791], [2.821659, -0.000217, 17.954624], [5.642841, 2.821283, 1.994958], [5.642841, 2.821283, 9.974791], [5.642841, 2.821283, 17.954624], [2.821341, 0.000217, 5.984875], [2.821341, 0.000217, 13.964708], [0.000159, 2.821717, 5.984875], [0.000159, 2.821717, 13.964708], [0.000159, 2.821717, 21.944541], [1.07065, 1.749946, 24.0195], [1.07065, 1.746427, 32.390674], [1.07065, 1.742908, 40.761848], [3.89215, 1.069795, 24.055168], [3.89215, 1.066276, 32.426342], [3.89215, 1.062757, 40.797516], [3.89215, 1.070674, 0.017834], [1.75085, 4.571446, 24.0195], [1.75085, 4.567927, 32.390674], [1.75085, 4.564408, 40.761848], [4.57235, 3.891295, 24.055168], [4.57235, 3.887776, 32.426342], [4.57235, 3.884257, 40.797516], [4.57235, 3.892174, 0.017834], [0.028675, -0.001759, 26.130127], [0.028675, -0.005278, 34.501301], [0.028675, -0.008797, 42.872475], [2.792825, 2.819741, 26.130127], [2.792825, 2.816222, 34.501301], [2.792825, 2.812703, 42.872475], [1.75085, 1.068036, 28.240755], [1.75085, 1.064517, 36.611929], [1.75085, 1.060998, 44.983103], [4.57235, 1.748187, 28.205087], [4.57235, 1.744668, 36.576261], [4.57235, 1.741149, 44.947435], [1.07065, 3.889536, 28.240755], [1.07065, 3.886017, 36.611929], [1.07065, 3.882498, 44.983103], [3.89215, 4.569687, 28.205087], [3.89215, 4.566168, 36.576261], [3.89215, 4.562649, 44.947435], [5.614325, -0.0, 21.94454], [5.614325, -0.003519, 30.315714], [5.614325, -0.007038, 38.686888], [5.614325, -0.010557, 47.058062], [2.850175, 2.817981, 30.315714], [2.850175, 2.814462, 38.686888], [2.850175, 2.810943, 47.058062], [-0.0, -0.000879, 24.037334], [-0.0, -0.004398, 32.408508], [-0.0, -0.007917, 40.779682], [2.8215, 2.820621, 24.037334], [2.8215, 2.817102, 32.408508], [2.8215, 2.813583, 40.779682], [2.8215, 2.8215, 0.0], [-0.0, -0.002639, 28.222921], [-0.0, -0.006158, 36.594095], [-0.0, -0.009677, 44.965269], [2.8215, 2.818861, 28.222921], [2.8215, 2.815342, 36.594095], [2.8215, 2.811823, 44.965269], [2.813785, -0.001759, 26.130127], [2.813785, -0.005278, 34.501301], [2.813785, -0.008797, 42.872475], [0.007715, 2.819741, 26.130127], [0.007715, 2.816222, 34.501301], [0.007715, 2.812703, 42.872475], [2.829215, -0.0, 21.94454], [2.829215, -0.003519, 30.315714], [2.829215, -0.007038, 38.686888], [2.829215, -0.010557, 47.058062], [5.635285, 2.817981, 30.315714], [5.635285, 2.814462, 38.686888], [5.635285, 2.810943, 47.058062]]}, "structure_after_relaxing_A": {"symbols": ["O", "O", "O", "O", "O", "O", "O", "O", "O", "O", "O", "O", "O", "O", "O", "O", "O", "O", "O", "O", "O", "O", "O", "O", "O", "O", "O", "O", "O", "O", "O", "O", "O", "Ta", "Ta", "Ta", "Ta", "Ta", "Ta", "Ta", "Ta", "Ta", "Ta", "Ta", "K", "K", "K", "K", "K", "K", "K", "K", "K", "K", "K", "O", "O", "O", "O", "O", "O", "O", "O", "O", "O", "O", "O", "O", "O", "O", "O", "O", "O", "O", "O", "O", "O", "O", "O", "O", "O", "O", "O", "O", "O", "O", "O", "O", "O", "O", "O", "O", "O", "O", "Hf", "Hf", "Hf", "Hf", "Hf", "Hf", "Hf", "Hf", "Hf", "Hf", "Hf", "Hf", "Hf", "Sr", "Sr", "Sr", "Sr", "Sr", "Sr", "Sr", "Sr", "Sr", "Sr", "Sr", "Sr", "Sr"], "cell": [[5.643, 0.0, 0.0], [0.0, 5.643, 0.0], [0.0, -0.011437, 49.150856]], "positions": [[1.231403, 1.505537, 48.979374], [1.410542, 1.410984, 7.979311], [1.409816, 1.411443, 15.959365], [4.232042, 1.410516, 7.980355], [4.232165, 1.41098, 15.959988], [1.515925, 4.392301, 48.971244], [1.410958, 4.232484, 7.979311], [1.41031, 4.232141, 15.95837], [4.232458, 4.232016, 7.980355], [4.232629, 4.231646, 15.960402], [0.00862, -0.006304, 1.955574], [0.000791, -5.2e-05, 9.974791], [0.000903, -0.000449, 17.952281], [2.812355, 2.819485, 2.0332], [2.820709, 2.821448, 9.974791], [2.819337, 2.822121, 17.95231], [1.408641, 1.401737, 3.991331], [1.410542, 1.410984, 11.970272], [1.442364, 1.378368, 19.977752], [4.23906, 1.406999, 3.985525], [4.232042, 1.410516, 11.969228], [4.225332, 1.405403, 19.961683], [1.403271, 4.231945, 3.99303], [1.410958, 4.232484, 11.970272], [1.415693, 4.238815, 19.968213], [4.233628, 4.237562, 3.986976], [4.232458, 4.232016, 11.969228], [4.198162, 4.265581, 19.973796], [5.641178, -0.000511, 5.980549], [5.642209, 5.2e-05, 13.964708], [2.822909, 2.819954, 5.994456], [2.822291, 2.821552, 13.964708], [2.824861, 2.819713, 21.906655], [-0.004533, -0.002428, -0.024673], [0.0, 0.0, 7.979833], [-2.7e-05, 0.000175, 15.95738], [2.8215, 2.8215, 7.979833], [2.821382, 2.821749, 15.957254], [-0.003748, -0.002109, 3.997524], [0.0, 0.0, 11.96975], [0.000963, 0.001159, 19.960554], [2.816136, 2.81956, 3.978317], [2.8215, 2.8215, 11.96975], [2.823228, 2.822681, 19.960484], [2.819029, -0.00298, 1.99634], [2.821659, -0.000217, 9.974791], [2.821536, -6.9e-05, 17.933527], [5.638252, 2.82006, 1.996412], [5.642841, 2.821283, 9.974791], [5.643066, 2.821612, 17.949389], [2.820662, -0.000982, 5.98622], [2.821341, 0.000217, 13.964708], [-0.001267, 2.82034, 5.986231], [0.000159, 2.821717, 13.964708], [-0.001058, 2.82519, 22.005265], [1.131002, 1.688551, 24.147715], [1.07065, 1.746427, 32.390674], [1.070944, 1.742286, 40.762646], [3.908974, 1.088694, 24.001999], [3.89215, 1.066276, 32.426342], [3.893954, 1.064376, 40.799829], [4.114977, 1.227256, -0.14372], [1.731797, 4.554507, 23.987192], [1.75085, 4.567927, 32.390674], [1.750907, 4.565255, 40.760049], [4.506244, 3.956306, 24.163424], [4.57235, 3.887776, 32.426342], [4.571891, 3.885284, 40.797156], [4.407912, 4.115744, -0.15144], [0.016421, -0.004469, 26.139853], [0.028675, -0.005278, 34.501301], [0.030373, -0.014424, 42.873497], [2.804473, 2.820553, 26.139866], [2.792825, 2.816222, 34.501301], [2.787534, 2.816572, 42.867334], [1.750281, 1.06967, 28.238165], [1.75085, 1.064517, 36.611929], [1.750592, 1.056106, 44.976834], [4.572773, 1.749938, 28.219161], [4.57235, 1.744668, 36.576261], [4.573857, 1.740342, 44.940609], [1.071869, 3.89204, 28.24655], [1.07065, 3.886017, 36.611929], [1.06619, 3.880562, 44.984828], [3.890476, 4.572481, 28.213137], [3.89215, 4.566168, 36.576261], [3.890618, 4.563903, 44.948215], [5.634713, 0.001094, 21.906659], [5.61717, -0.003558, 30.319662], [5.614325, -0.007038, 38.686888], [5.614578, -0.008196, 47.06485], [2.847165, 2.817382, 30.319655], [2.850175, 2.814462, 38.686888], [2.847669, 2.799626, 47.031939], [0.00052, 0.000886, 24.066395], [0.0, -0.004398, 32.408508], [0.000196, -0.008056, 40.776767], [2.820301, 2.822321, 24.066382], [2.8215, 2.817102, 32.408508], [2.820842, 2.814378, 40.776141], [2.818274, 2.819165, -0.033878], [-0.001078, -0.00173, 28.228581], [0.0, -0.006158, 36.594095], [-0.000795, -0.010039, 44.959678], [2.822059, 2.819886, 28.228583], [2.8215, 2.815342, 36.594095], [2.819593, 2.811332, 44.957512], [2.818602, -0.000206, 26.107749], [2.813785, -0.005278, 34.501301], [2.815259, -0.009515, 42.868083], [0.00418, 2.822993, 26.14712], [0.007715, 2.816222, 34.501301], [0.00598, 2.812398, 42.867905], [2.822262, 0.003415, 21.992233], [2.826385, -0.001428, 30.313345], [2.829215, -0.007038, 38.686888], [2.821916, -0.008974, 47.056338], [5.637725, 2.819975, 30.317935], [5.635285, 2.814462, 38.686888], [5.633769, 2.811709, 47.056544]]}}, "run_times": ["r²SCAN relaxation of a strained layer in the DFT code, 4 runs (20 atoms): 20 to 87 s each on 16 vCPUs (AMD EPYC, Intel Xeon).", "r²SCAN bands and permittivity of a strained layer in the DFT code, 2 runs (20 atoms): 50 to 143 s each on 16 vCPUs (AMD EPYC).", "r²SCAN, HSE06, dielectric-dependent hybrid and spin–orbit levels of a strained layer in the DFT code, 2 runs (20 atoms): 105 to 274 s each on 16 vCPUs (AMD EPYC).", "r²SCAN relaxation of the superlattice (120 atoms): 401 s on 16 vCPUs (Intel Xeon)."]}